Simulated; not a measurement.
{"material": "amorphous B₆₁Si₂₈Zr₁₁ oxide", "nominal_atomic_percent": {"B": 22.63, "O": 62.89, "Si": 10.39, "Zr": 4.08}, "how_its_cells_were_made": "The learned potential PET-MAD-S 1.6 cooled 6 melts of about 98 atoms (starting temperature 3700 to 4400 K) at 100 to 120 K/ps, with its pressure corrected to DFT's, to 45% of their starting temperature, and then to 300 K in a few ps. VASP, in r²SCAN+rVV10 without spin, then relaxed each glass's atoms and volume at 0 K. Springs kept the hot anions from pairing. So fast a quench leaves more disorder than a real glass has, and the composition may really crystallise or unmix.", "cell": "Number 3 of 6. One cell's values scatter about the glass's.", "atoms_in_the_cell": {"B": 22, "O": 61, "Si": 10, "Zr": 4}, "structure": {"method": "A learned potential's quench, last relaxed in r²SCAN+rVV10 by our DFT code.", "cubic_cell_side_angstrom": 10.769, "positions_angstrom": {"B": [[6.59, 8.11, 0.25], [9.82, 4.62, 3.15], [1.17, 6.95, 5.09], [8.36, 8.87, 7.73], [7.51, 0.37, 5.5], [5.53, 4.96, 8.78], [6.17, 0.39, 9.86], [5.23, 5.13, 3.14], [2.0, 3.51, 1.56], [2.21, 8.09, 1.08], [8.93, 8.3, 0.76], [5.93, 3.02, 1.93], [10.33, 2.83, 4.77], [0.55, 10.29, 6.84], [3.37, 5.33, 7.57], [3.39, 1.2, 5.37], [8.98, 1.03, 3.63], [5.21, 2.08, 8.1], [2.29, 10.08, 2.35], [5.04, 8.79, 9.44], [1.14, 9.51, 4.63], [9.29, 0.24, 8.42]], "O": [[9.49, 8.54, 7.02], [0.29, 5.51, 10.38], [5.44, 10.1, 9.58], [6.47, 5.57, 3.47], [10.41, 3.14, 6.1], [7.89, 1.49, 6.18], [1.31, 2.72, 8.44], [4.19, 5.18, 8.68], [10.63, 3.69, 3.74], [6.08, 4.08, 9.65], [2.17, 4.8, 1.99], [8.36, 10.03, 8.45], [2.06, 9.43, 1.18], [0.37, 10.24, 5.48], [2.62, 7.4, 2.19], [1.42, 9.99, 3.41], [3.38, 0.1, 2.42], [2.88, 2.52, 1.83], [8.63, 1.19, 2.36], [7.33, 3.9, 5.33], [5.67, 7.75, 10.06], [9.1, 1.33, 9.19], [9.01, 6.07, 7.7], [1.68, 8.27, 5.05], [8.74, 9.24, 1.71], [7.05, 3.23, 1.25], [1.58, 6.05, 4.18], [4.01, 8.6, 8.62], [7.29, 8.06, 7.79], [4.73, 8.41, 5.66], [10.39, 0.38, 7.56], [8.13, 0.06, 4.31], [3.9, 2.07, 8.43], [10.2, 7.96, 0.3], [9.92, 1.59, 4.42], [6.17, 1.47, 8.92], [3.9, 10.71, 5.58], [5.69, 10.04, 3.59], [4.13, 5.81, 3.53], [6.2, 8.97, 1.2], [5.09, 3.98, 2.43], [2.5, 1.7, 6.27], [9.8, 4.82, 1.8], [2.93, 4.17, 6.97], [0.23, 6.62, 6.01], [2.94, 6.5, 7.06], [0.41, 7.31, 8.59], [3.74, 1.94, 4.28], [6.95, 0.71, 0.15], [6.33, 5.6, 7.85], [8.12, 3.36, 7.89], [1.56, 9.7, 7.45], [6.5, 10.38, 6.01], [0.91, 3.22, 0.79], [5.67, 2.71, 6.98], [9.46, 3.57, 10.16], [5.43, 1.72, 2.18], [7.88, 7.65, 0.11], [7.44, 6.53, 5.68], [1.95, 7.47, 10.67], [9.02, 5.4, 3.93]], "Si": [[7.25, 2.92, 6.6], [3.86, 1.6, 2.7], [5.25, 9.81, 5.09], [7.57, 5.34, 4.6], [10.22, 7.1, 7.33], [2.64, 5.99, 2.95], [2.66, 2.69, 7.55], [10.49, 4.26, 0.44], [7.48, 6.52, 7.29], [0.46, 7.09, 10.19]], "Zr": [[3.16, 8.46, 6.92], [10.16, 2.7, 8.02], [7.13, 10.43, 2.15], [7.54, 2.77, 10.14]]}}, "density": {"method": "The volume that VASP's r²SCAN+rVV10 gave after the learned potential's quench.", "known_error": "It was 4% from the measured density (root mean square) in 45 oxide glasses and dense films.", "g_per_cm3": 2.47}, "thermal_conductivity": {"method": "Calculated by the harmonic theory of Allen and Feldman, in r²SCAN+rVV10 without spin, by our plane-wave PAW DFT code. That relaxed the cell's atoms again at its volume, to 0.003 eV/Å, and found its force constants by perturbation theory, at 500 eV and Γ. They were interpolated to 4×4×4 wavevectors, with the long-ranged forces of the Born charges. A mode's diffusivity sums its couplings to the others by the heat flux, and we gave that sum's delta function a Gaussian's standard deviation of 1.8 meV, which is four spacings of the lower half of the modes. The modes have Bose–Einstein statistics, and the structure is frozen at every temperature. Anharmonicity, the long free paths of sound waves, any electrons' heat and a film's interfaces are left out.", "known_error": "It usually reads low, and it failed its check on films. For about 55 bulk oxide glasses at room temperature, it gave a median 0.8 of the measured value, and 0.65 to 1.1 for eight in ten. About a quarter of those were measured as diffusivities, which we multiplied by our own heat capacities. For 19 oxide and nitride films the median was 0.8 too, but that range was 0.5 to 1.6, and it predicted the changes between one laboratory's films no better than assuming none. In–Zn and In–Ga–Zn oxides read 0.45 to 0.75, and no oxide of Hf or Zr could be checked. Other temperatures are nearly unchecked, and the cold values can be much lower still, as Si₃N₄'s was at 100 K.", "at_300_k_w_per_m_k": 0.6, "along_x_y_and_z_at_300_k_w_per_m_k": [0.596, 0.601, 0.602], "by_temperature_w_per_m_k": {"100 K": 0.332, "150 K": 0.432, "200 K": 0.503, "250 K": 0.557, "300 K": 0.6, "400 K": 0.666, "500 K": 0.713, "600 K": 0.747}}, "dielectric_response": {"method": "Perturbation theory in r²SCAN+rVV10 by our DFT code, on a shifted 2×2×2 mesh, with the ions' part from the harmonic modes at Γ. One soft mode can dominate that part in a cell.", "known_error": "These weren't themselves checked against measurements. In 356 oxide cells both constants were a median 2% above those of a method in VASP, whose static constant erred by about 25% against measured oxides. That one was 1.6 to 1.8 times too high for five of nine films with much La or Zr, and only 0.4 to 0.6 of the four highest measured constants, those of Nb₂O₅, SrTa₂O₆, LaLuO₃ and a bismuth borate.", "electronic_dielectric_constant": 2.46, "static_dielectric_constant": 5.02, "mean_born_charges_e": {"B": 2.32, "O": -1.69, "Si": 3.37, "Zr": 4.52}}, "run_times": ["r²SCAN+rVV10 relaxation, perturbation theory with a field and Allen–Feldman sums in our DFT code (97 atoms): 514 s on 16 vCPUs (AMD EPYC)."]}